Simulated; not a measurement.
{"formula": "CaMnGe2O6", "space_group": "C2/c", "property": "Bader charges", "method": {"name": "r²SCAN+U (U = 1.7 eV on Mn), with Bader's analysis of the density", "program": "our DFT code", "known_error": "In our tests on over 100 crystals, our DFT code's and VASP's mean charges of an element differed by 0.01 e in the median, and by about 0.3 e at most, in perchlorates, where our DFT code's match a calculation with all the electrons."}, "notes": ["A Bader charge is not an oxidation state: in a salt it's usually smaller, and in an alloy it also counts how the atoms share the space.", "Our own script averages the atoms' charges, and gives any maximum of the density on a bond between two like atoms of a non-metal or metalloid to those atoms.", "The remaining notes are on the crystal's structure and ground state.", "In our tests on oxides of divalent Mn or Ni, the gap in r²SCAN with a U was mostly too narrow, by up to 1.8 eV.", "r²SCAN+U can choose the wrong magnetic order, or give one to a crystal that really has none."], "values": {"mean_charges_e": {"Ca": 1.64, "Mn": 1.58, "Ge": 2.44, "O": -1.35}, "mean_basin_volumes_Å3": {"Ca": 11.9, "Mn": 9.7, "Ge": 7.9, "O": 14.5}}, "structure": {"cell": {"a": 10.294, "b": 9.107, "c": 5.465, "beta": 104.16}, "sites": [["Ca", "4e", 0, 0.1938, 0.25], ["Mn", "4e", 0, 0.5909, 0.25], ["Ge", "8f", 0.2139, 0.098, 0.7667], ["O", "8f", 0.1133, 0.4033, 0.1426], ["O", "8f", 0.1338, 0.2569, 0.6477], ["O", "8f", 0.1432, 0.0324, 0.0171]], "relaxed_in": "r²SCAN+U (U = 1.7 eV on Mn)", "starting_structure": "a calculated one from the Materials Project"}, "ground_state": {"method": "r²SCAN+U", "program": "our DFT code", "energy_above_hull_meV_per_atom": 0, "magnetic_order": "antiferromagnetic"}, "notes_on_the_results": {"notes": ["The remaining notes are on the crystal's structure and ground state.", "The crystal's relaxation began in space group P2_1/c with 40 atoms in the primitive cell, and ended within 0.03 Å of the higher symmetry of space group C2/c."]}, "run_times": {"this_property": ["Our DFT code, r²SCAN+U single point with Bader charges (40 atoms, 72 k-points, spin-polarised): 2.4 min on 16 vCPUs (Intel Xeon)."]}}